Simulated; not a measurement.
{"formula": "Hf12Al3Sn", "space_group": "P4/mmm", "property": "relaxed structure and formation energy", "method": {"name": "r²SCAN", "program": "dft", "known_error": "On alloys and other crystals with few anions or none in our tests, it missed measured formation enthalpies by 0.05 eV per atom and volumes by 1.5% on average. Its competing phases and elements may have used any of our builds. Put on one zero, their energies agreed within 0.13 meV per atom in nine of ten, but about one magnetic run in fifty ended in another state."}, "notes": ["A learned potential took the relaxation's first steps, and DFT finished it. No distortion of lower symmetry was looked for, except any that an order of spins or orbitals brings, so the crystal may be unstable against one.", "The values with spin–orbit coupling rest on a further run, with no atom moved. All the others leave it out.", "The hull is built from a list of measured and predicted phases of these elements, in the same method. Most of those were relaxed by a learned potential and then loosely by DFT, which in a few left the potential's cell as it was.", "In our tests the cohesive energies of 22 transition metals missed by 0.4 eV per atom on average, and a compound carries its elements' errors in proportion.", "The states at the Fermi level are averaged over about 0.1 eV.", "A label such as Hf1 counts that element's sites, in the structure's order.", "The formation energy is relative to hcp Hf, fcc Al and grey Sn.", "Our list of phases has no other structure of this formula, so none was compared.", "r²SCAN puts grey tin, the reference for Sn, about 0.1 eV per atom too far below white tin, the metal (against the real difference in Mehl et al., arXiv:2010.07168). So a metal's formation energy can be about 0.1 eV too high for each Sn atom, as our fit to measured intermetallics also finds, with a wide scatter. That changes its energy above the hull only where elemental Sn is a competing phase."], "values": {"formation_energy_eV_per_atom": -0.249, "energy_above_hull_meV_per_atom": 25, "cohesive_energy_eV_per_atom": 5.9, "band_gap_eV": 0.0, "states_at_fermi_level_per_eV_per_atom": 0.72, "unenhanced_sommerfeld_coefficient_mJ_per_K2_per_mol_of_atoms": 1.69, "density_g_per_cm3": 11.86, "volume_Å3_per_atom": 20.49, "magnetic_order": "none", "formation_energy_with_spin_orbit_eV_per_atom": -0.246, "band_gap_with_spin_orbit_eV": 0.0, "states_at_fermi_level_with_spin_orbit_per_eV_per_atom": 0.75, "dimensions_of_bonding": 3, "is_polar": false, "nearest_neighbours_Å": {"Hf–Al": 3.03, "Hf–Hf": 3.05, "Hf–Sn": 3.06}, "neighbours": {"Hf1, Hf3 and Hf4": "8 Hf at 3.05 to 3.06 Å and 4 Al at 3.05 to 3.07 Å [cuboctahedron]", "Hf2": "4 Sn at 3.06 Å and 8 Hf at 3.17 Å [cuboctahedron]", "Hf5": "2 Al at 3.03 Å, 8 Hf (2 at 3.05, 4 at 3.06 and 2 at 3.17 Å) and 2 Sn at 3.17 Å [cuboctahedron]", "Al1 and Al2": "12 Hf at 3.03 to 3.07 Å [cuboctahedron]", "Sn": "12 Hf (4 at 3.06 and 8 at 3.17 Å) [cuboctahedron]"}, "lowest_mixture_of_other_formulas": [{"formula": "Hf", "share_of_atoms": 0.385}, {"formula": "Hf4Al3", "space_group": "P6/mmm", "share_of_atoms": 0.365, "formation_energy_eV_per_atom": -0.446, "structure_is_from": "the Materials Project"}, {"formula": "Hf5AlSn2", "space_group": "I4/mcm", "share_of_atoms": 0.25, "formation_energy_eV_per_atom": -0.446, "structure_is_from": "our own calculations"}], "energy_above_that_mixture_meV_per_atom": 25}, "structure": {"cell": {"a": 4.322, "c": 17.548}, "sites": [["Hf", "1a", 0, 0, 0], ["Hf", "1b", 0, 0, 0.5], ["Hf", "2g", 0, 0, 0.2455], ["Hf", "4i", 0, 0.5, 0.1229], ["Hf", "4i", 0, 0.5, 0.3681], ["Al", "1c", 0.5, 0.5, 0], ["Al", "2h", 0.5, 0.5, 0.2473], ["Sn", "1d", 0.5, 0.5, 0.5]], "relaxed_in": "r²SCAN", "before_relaxation": {"source": "a calculated one from the Alexandria database", "space_group": "P4/mmm", "cell": {"a": 4.338, "c": 17.595}, "sites": [["Hf", "1a", 0, 0, 0], ["Hf", "1b", 0, 0, 0.5], ["Hf", "2g", 0, 0, 0.2456], ["Hf", "4i", 0, 0.5, 0.1229], ["Hf", "4i", 0, 0.5, 0.3679], ["Al", "1c", 0.5, 0.5, 0], ["Al", "2h", 0.5, 0.5, 0.2472], ["Sn", "1d", 0.5, 0.5, 0.5]]}}, "notes_on_the_results": {"notes": ["No lower state came from starting with parallel spins."]}, "run_times": {"relaxation_and_ground_state": ["The learned potential PET-MAD, first guess at the structure, which DFT may not use (16 atoms): 12 s on 4 vCPUs (Intel Xeon).", "r²SCAN single point, 4 runs (16 atoms): from 18 s (98 k-points, light settings) to 44 s (98 k-points, spin-polarised, light settings) on 4 vCPUs (Intel Xeon), summing to 2.3 min.", "r²SCAN single point (16 atoms, 676 k-points): 32 s on 16 vCPUs (Intel Xeon).", "r²SCAN relaxation (16 atoms, 144 k-points, 6 steps): 48 s on 16 vCPUs (Intel Xeon).", "r²SCAN single point with band energies (16 atoms, 243 k-points, bands at 100 k-points): 23 s on 16 vCPUs (Intel Xeon).", "r²SCAN single point with density of states (16 atoms, 98 k-points, 784-point k-mesh for the density of states): 18 s on 16 vCPUs (Intel Xeon).", "r²SCAN+SOC single point with density of states (16 atoms, 98 k-points, 784-point k-mesh for the density of states): 2.0 min on 16 vCPUs (Intel Xeon).", "Together these used 74 vCPU-minutes."]}}